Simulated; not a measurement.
{"formula": "TmPd2In", "space_group": "Fm-3m", "property": "Bader charges", "method": {"name": "r²SCAN, with Bader's analysis of the density", "program": "our DFT code", "known_error": "In our tests on ten compounds of lanthanides with 4f in the core, our DFT code's charge on the lanthanide was 0.03 to 0.08 e higher than VASP's, and no other element's differed by more."}, "notes": ["A Bader charge is not an oxidation state: in a salt it's usually smaller, and in an alloy it also counts how the atoms share the space.", "Our own script averages the atoms' charges, and gives any maximum of the density on a bond between two like atoms of a non-metal or metalloid to those atoms.", "Electrons between the atoms, as in an electride, count as an atom's unless the density has a maximum there.", "The remaining notes are on the crystal's structure and ground state.", "Tm is calculated as trivalent, with its 4f electrons held in the core, so their moment and levels are left out. Its PAW file is pslibrary's, regenerated with an added f projector that was set by agreement with VASP."], "caution": "The crystal's structure or ground state is in some doubt; see the notes after the results.", "values": {"mean_charges_e": {"Tm": 1.66, "Pd": -0.96, "In": 0.26}, "mean_basin_volumes_Å3": {"Tm": 14.2, "Pd": 20.9, "In": 18.6}}, "structure": {"cell": {"a": 6.678}, "sites": [["Tm", "4a", 0, 0, 0], ["Pd", "8c", 0.25, 0.25, 0.25], ["In", "4b", 0.5, 0.5, 0.5]], "relaxed_in": "r²SCAN", "starting_structure": "a calculated one from the Materials Project"}, "ground_state": {"method": "r²SCAN", "program": "our DFT code", "energy_above_hull_meV_per_atom": 0, "magnetic_order_without_4f_moments": "none"}, "notes_on_the_results": {"notes": ["The remaining notes are on the crystal's structure and ground state.", "Learned potentials relaxed some other structures of this formula and put them higher, and DFT didn't calculate them, so one may still be lower."]}, "run_times": {"this_property": ["Our DFT code, r²SCAN single point with Bader charges (4 atoms, 14×14×14 k-mesh): 10 s on 4 vCPUs (AMD EPYC)."]}}